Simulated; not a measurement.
{"formula": "La4Pd2Cu5", "space_group": "P2/m", "property": "electric field gradients and quadrupole couplings", "method": {"name": "r²SCAN", "program": "our DFT code", "known_error": "In our tests on 74 crystals, 83 quadrupole couplings of various elements lay typically 10% from the measured ones, and within 25% four times in five, though small ones can be far off."}, "notes": ["The gradients are for atoms at rest. Vzz is the tensor's principal value of largest size. A coupling is the size of eQVzz/h, for the isotope's tabulated quadrupole moment Q (Stone, IAEA, INDC(NDS)-0833, 2021). A site's number counts its element's sites in the structure's order.", "The gradient at Pd is what is left of large parts that cancel. In our repeats of gradients over 0.3 × 10²¹ V/m² that passed our other checks, our DFT code's and VASP's sizes differed by over a quarter at 3 of 36 sites of Pd and 12 of 55 of Pt."], "caution": "Some of these results are doubtful; see the notes after them.", "structure": {"cell": {"a": 7.197, "b": 4.002, "c": 8.518, "beta": 86.95}, "sites": [["La", "2m", 0.2424, 0, 0.636], ["La", "2m", 0.2623, 0, 0.1459], ["Pd", "2n", 0.4373, 0.5, 0.355], ["Cu", "1b", 0, 0.5, 0], ["Cu", "2n", 0.0834, 0.5, 0.3761], ["Cu", "2n", 0.3649, 0.5, 0.9026]], "relaxed_in": "r²SCAN", "starting_structure": "a guess, made by putting other elements into a known structure and scaling its cell"}, "values": {"sites": {"La1": {"Vzz_1e21_V_per_m2": 3.14, "asymmetry": 0.72, "isotope": "139La", "quadrupole_coupling_size_MHz": 15.7, "highest_NQR_line_MHz": 3.17}, "La2": {"Vzz_1e21_V_per_m2": 4.04, "asymmetry": 0.62, "isotope": "139La", "quadrupole_coupling_size_MHz": 20.1, "highest_NQR_line_MHz": 4.13}, "Pd": {"Vzz_1e21_V_per_m2": 11.9, "asymmetry": 0.7, "isotope": "105Pd", "quadrupole_coupling_size_MHz": 191, "highest_NQR_line_MHz": 53.0}, "Cu1": {"Vzz_1e21_V_per_m2": -6.56, "asymmetry": 0.12, "Vzz_axis": "at 28° to its shortest bond (to Cu)", "isotope": "63Cu", "quadrupole_coupling_size_MHz": 34.9, "highest_NQR_line_MHz": 17.5}, "Cu2": {"Vzz_1e21_V_per_m2": 4.32, "asymmetry": 0.62, "Vzz_axis": "along b", "isotope": "63Cu", "quadrupole_coupling_size_MHz": 23.0, "highest_NQR_line_MHz": 12.2}, "Cu3": {"Vzz_1e21_V_per_m2": 5.78, "asymmetry": 0.95, "Vzz_axis": "along b", "isotope": "63Cu", "quadrupole_coupling_size_MHz": 30.7, "highest_NQR_line_MHz": 17.6}}}, "ground_state": {"method": "r²SCAN", "program": "our DFT code", "energy_above_hull_meV_per_atom": 111, "magnetic_order": "none"}, "notes_on_the_results": {"notes": ["By Löwdin's projections, Cu1's d orbitals hold 9.74 electrons, and dxy + dx²−y² − (dxz + dyz)/2 − dz² is −0.01, with z along the axis of Vzz; Cu2's d orbitals hold 9.72 electrons, and dxy + dx²−y² − (dxz + dyz)/2 − dz² is +0.01, with z along the axis of Vzz; Cu3's d orbitals hold 9.73 electrons, and dxy + dx²−y² − (dxz + dyz)/2 − dz² is +0.01, with z along the axis of Vzz. These counts move charge from anions to cations, so they compare only between sites with like neighbours, and to about 0.03 electron. A positive imbalance makes Vzz more positive, but uneven p orbitals, which aren't counted, often outweigh it.", "At La1, La2 and Pd, a coarser mesh of k-points may change the gradient by up to a quarter, or by 0.04 × 10²¹ V/m² where it is small.", "Where the asymmetry is near 1, Vzz's sign and axis say little."]}, "run_times": {"this_property": ["Our DFT code, r²SCAN single point with electric field gradients, 2 runs (11 atoms): 25 s (756 k-points) and 33 s (360 k-points) on 16 vCPUs.", "Our DFT code, r²SCAN single point (11 atoms, 360 k-points): 53 s on 16 vCPUs (Intel Xeon).", "Together these used 30 vCPU-minutes."]}}